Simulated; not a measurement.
{"formula": "GaSnIrS2", "space_group": "Cm", "property": "refractive index and optical absorption", "method": {"name": "r²SCAN by independent particles, moved to HSE06's gap, without excitons, local fields, phonons or spin–orbit coupling", "program": "dft", "known_error": "In our tests on 54 crystals with direct gaps over 1.2 eV, it missed the refractive index measured below the gap by 3% on average, while Abbe numbers were about a quarter too high, and absorption near the edge was often only half the measured."}, "notes": ["If p, d or f levels of Ir form a band edge, spin–orbit coupling mixes them, which can shrink the spread between polarisations.", "The onsets share the error of HSE06's gap. In our tests on nine compounds of Pd, Pt or Ir without moments, none an oxide, fluoride or chloride, HSE06 missed the measured gap by 0.3 eV on average, either way.", "Coordinates of k are in the reciprocal axes of the conventional cell."], "caution": "Some of these results are doubtful; see the notes after them.", "structure": {"cell": {"a": 10.535, "b": 3.922, "c": 5.101, "beta": 108.94}, "sites": [["Ga", "2a", 0, 0, 0], ["Sn", "2a", 0.3421, 0, 0.4406], ["Ir", "2a", 0.7737, 0, 0.6862], ["S", "2a", 0.2074, 0, 0.926], ["S", "2a", 0.5556, 0, 0.3176]], "relaxed_in": "r²SCAN", "starting_structure": "a calculated one from the Alexandria database"}, "values": {"refractive_index_at_long_wavelengths": 3.26, "electronic_permittivity": 10.6, "refractive_index_at_589_nm": 3.83, "refractive_index_at_589_nm_by_polarisation": {"nearly perpendicular to the ab plane": 3.65, "at 5° from a": 3.87, "along b": 3.96}, "birefringence_at_long_wavelengths": 0.185, "birefringence_at_589_nm": 0.312, "abbe_number": null, "onset_of_direct_absorption_at_1_per_μm_eV": 1.51, "onset_above_band_gap_eV": 0.11, "onset_of_direct_absorption_at_10_per_μm_eV": 2.39, "direct_absorption_at_589_nm_per_μm": 5.1, "efficiency_of_an_ideal_solar_cell_0.5_μm_thick_by_direct_absorption_percent": 28.4}, "ground_state": {"method": "r²SCAN", "program": "dft", "energy_above_hull_meV_per_atom": 76, "magnetic_order": "none"}, "notes_on_the_results": {"notes": ["Every transition is moved up by 0.44 eV, which makes the least direct gap 1.39 eV, as in HSE06. That is also its band gap.", "The transition across r²SCAN's least direct gap, at the zone-boundary point k = (0, 0, 0.5), is allowed: its Kane energy 2|p|²/m is 1.12 eV, as a mean over polarisations.", "Some polarisation reaches 1 per μm at 1.41 eV, and at 2.10 eV all of them do, a spread of 0.69 eV. The first polarisation lies along b and the last nearly perpendicular to the ab plane, 90° apart.", "Up to 8 eV, the mean ε₂, smoothed by 0.1 eV, has peaks of 9.4 at 2.9 eV and 13 at 5.6 eV.", "Light of 589 nm lies above the direct gap, so the index there is the real part of a complex one, which we haven't tested and which can change fast with the wavelength. The mean index rises by 0.5132 from 656 to 486 nm, for an Abbe number of 5.5, which doesn't count, since the crystal absorbs at or near those wavelengths.", "Sunlight (AM1.5G) offers 33.1 mA/cm² above the band gap of 1.39 eV, of which a film 500 nm thick on a mirror, with no reflection at its front, absorbs 28.3. With only the radiative loss of a perfect absorber with that gap, a film's efficiency would be 28.4%.", "The remaining notes are on the crystal's structure and ground state.", "At its size, the gap in r²SCAN is typically 20 to 40% too narrow, by our tests, and can be under half the real one."]}, "run_times": {"this_property": ["HSE06 single point with band energies (5 atoms, 243 k-points, bands at 8 k-points): 29 s on 16 vCPUs (AMD EPYC).", "HSE06 single point (5 atoms, 243 k-points): 63 s on 16 vCPUs (AMD EPYC).", "r²SCAN single point with independent-particle optics (5 atoms, 360 k-points, 53 bands, k·p interpolation between the k-points): 48 s on 4 vCPUs (AMD EPYC).", "r²SCAN single point with independent-particle optics (5 atoms, 360 k-points, 1 k-point for the optics, 13 empty bands): 27 s on 4 vCPUs (AMD EPYC).", "Together these used 30 vCPU-minutes."]}}